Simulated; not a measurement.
{"formula": "AcBr3", "space_group": "P6_3/m", "property": "orbital make-up of the electronic states", "method": {"name": "r²SCAN+rVV10, with Löwdin's projections of the states", "program": "our DFT code", "known_error": "In our tests on 61 crystals, our DFT code and VASP agreed within 0.05 eV on a centre and 1 point on a share nine times in ten, but another choice of orbitals often changes a share by 10 to 60% of itself, and typically moves a centre by 0.1 eV, or by 0.3 for an early metal's d and 0.7 for a metal's p."}, "notes": ["Our DFT code projects the states on free atoms' orbitals, made orthogonal by Löwdin's method, and our own script averages over energy, so counts and shares are approximate.", "A shell's centre is the mean energy of the middle 80% of its filled states, over all its element's atoms, and its marks are the means around their 10% and 90% points. Its count includes its share of the bonds, so a formally empty shell has one too.", "Energies are from the valence-band top, and states are counted down to −12 eV, or −17 for Ac 6d and Br 4p. A shell may have gaps between its marks, so its centre is a mean and needn't be a level. Weight in a distant band can pull a mark far out, and the centre too.", "The shares of the highest filled and the lowest empty state are means over any states that are degenerate with them. Those within 0.3 eV can differ, since a flatter band nearby can outweigh that state.", "The rest of the states lies in shells that aren't named, such as most elements' outer s, or in no orbital, as between the atoms. Most metals' empty p shells aren't projected on, so their neighbours' counts and shares take in part of that weight.", "The d shell of Ac is wide enough to take in part of the neighbours' states, so its weight in the filled states can be too high.", "The f shell of Ac is empty in the free atom, so its count is mixed in from other states, and its weight in the filled states depends much on the projection.", "r²SCAN puts the empty f levels of Ac too low, so their share of the lowest empty states can be too high.", "These states are calculated without spin–orbit coupling, which would split Br 4p.", "The remaining notes are on the crystal's structure and ground state.", "The gap of a halide in r²SCAN+rVV10 is typically 25 to 35% too narrow, by our tests.", "With spin–orbit coupling a gap in r²SCAN+rVV10 is usually too narrow, so it needn't be nearer the real one than the gap without."], "caution": "The crystal's structure or ground state is in some doubt; see the notes after the results.", "structure": {"cell": {"a": 8.08, "c": 4.707}, "sites": [["Ac", "2c", "1/3", "2/3", 0.25], ["Br", "6h", 0.3826, 0.0857, 0.25]], "relaxed_in": "r²SCAN+rVV10", "starting_structure": "a measured one from the Crystallography Open Database"}, "values": {"filled_shells": {"Ac 6d": {"electrons_per_atom": 1.7, "centre_eV": null, "lower_mark_eV": null, "upper_mark_eV": -0.8}, "Ac 5f": {"electrons_per_atom": 0.4, "centre_eV": -1.39, "lower_mark_eV": -2.6, "upper_mark_eV": -0.4}, "Br 4p": {"electrons_per_atom": 5.3, "centre_eV": -1.38, "lower_mark_eV": -2.7, "upper_mark_eV": -0.3}}, "shares_within_0.3_eV_of_the_valence_band_top_percent": {"Br 4p": 96, "Ac 6d": 2, "Ac 5f": 1, "the rest": 1}, "shares_within_0.3_eV_of_the_conduction_band_bottom_percent": {"Ac 6d": 65, "Ac 5f": 10, "Br 4p": 9, "the rest": 17}, "shares_of_the_highest_filled_state_percent": {"Br 4p": 98, "Ac 6d": 1, "the rest": 1}, "shares_of_the_lowest_empty_state_percent": {"Ac 6d": 63, "Ac 5f": 9, "Br 4p": 9, "the rest": 19}}, "ground_state": {"method": "r²SCAN+rVV10", "program": "our DFT code", "energy_above_hull_meV_per_atom": 0, "magnetic_order": "none"}, "notes_on_the_results": {"notes": ["Part of Ac 6d lies far down, among the s bands, which pull its lower mark down to −13.7 eV, and can pull its centre too, which comes out at −3.71 eV, so neither is given as a value.", "The remaining notes are on the crystal's structure and ground state.", "Only estimates put some other structures of this formula higher, so one may still be lower. They rest partly on a stored DFT result in our DFT code's r²SCAN+D4, shifted by a fit to the scale of our DFT code's r²SCAN+rVV10, and partly on a structure that a learned potential relaxed, and DFT didn't."]}, "run_times": {"this_property": ["Our DFT code, r²SCAN+rVV10 single point with density of states (8 atoms, 96 k-points, 768-point k-mesh for the density of states): 16 s on 16 vCPUs (AMD EPYC)."]}}